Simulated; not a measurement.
{"formula": "Ba2YInSe5", "space_group": "Cmc2_1", "property": "quasiparticle band gap", "method": {"name": "G₀W₀ from r²SCAN, without phonons or spin–orbit coupling, but for the values that name the coupling", "program": "dft", "known_error": "In our tests on 16 semiconductors with heavy atoms, none an oxide, G₀W₀ from r²SCAN missed the measured band gap by 0.2 eV on average without spin–orbit coupling, and by 0.13 with it."}, "notes": ["For the gap with spin–orbit coupling, each band edge is moved as the coupling moves it in r²SCAN.", "Excitons absorb light below this gap: by some tens of meV in a covalent semiconductor, by up to several tenths of an eV in an oxide, and by 1 to 4 eV where molecular ions or separate groups, such as NO₂⁻ or VO₄³⁻, hold them.", "The DFT code gives the quasiparticle levels, and our own scripts extrapolate them in plane waves and k-points and interpolate them onto a denser mesh of k-points."], "structure": {"cell": {"a": 4.27, "b": 18.811, "c": 13.322}, "sites": [["Ba", "4a", 0, 0.1172, 0], ["Ba", "4a", 0, 0.1325, 0.3679], ["Y", "4a", 0, 0.2107, 0.6639], ["In", "4a", 0, 0.4482, 0.2449], ["Se", "4a", 0, 0.05, 0.6314], ["Se", "4a", 0, 0.291, 0.0238], ["Se", "4a", 0, 0.3129, 0.3127], ["Se", "4a", 0, 0.3568, 0.6813], ["Se", "4a", 0, 0.4948, 0.9163]], "relaxed_in": "r²SCAN+rVV10", "starting_structure": "a measured one from the Crystallography Open Database"}, "values": {"band_gap_eV": 2.52, "gap_type": "direct", "valence_top_at": "Γ", "conduction_bottom_at": "Γ", "least_direct_gap_eV": 2.52, "numerical_error_eV": 0.07, "quasiparticle_weight_at_valence_top": 0.77, "quasiparticle_weight_at_conduction_bottom": 0.8, "gap_between_the_same_states_in_r²SCAN_eV": 1.6, "gap_between_the_same_states_with_bare_exchange_eV": 7.6, "band_gap_with_spin_orbit_eV": 2.42, "least_direct_gap_with_spin_orbit_eV": 2.42}, "measured": ["Measured: band gap 2.31 eV (powder, diffuse reflectance)."], "ground_state": {"method": "r²SCAN+rVV10", "program": "dft", "energy_above_hull_meV_per_atom": 0, "band_gap_eV": 1.58, "magnetic_order": "none"}, "notes_on_the_results": {"notes": ["G₀W₀ starts from r²SCAN without rVV10, whose gap on this structure is 1.60 eV.", "On 10 k-points, with the screening and the empty bands cut off at 100 eV, G₀W₀'s gap is an unconverged 2.39 eV. Extrapolating the mesh, from 5 and 10 points, changes that by +0.05 eV. Extrapolating the basis, by runs with harder PAW files and cutoffs of up to 260 eV on a coarser mesh, and by a remainder that is fitted to higher cutoffs in small cells, changes it by +0.09 eV. The numerical error is about ±0.07 eV, mostly from the basis."]}, "run_times": {"this_property": ["G₀W₀@r²SCAN quasiparticle energies with their ground state, 3 runs (18 atoms): from 87 s (3 k-points, 1,339 bands, 100 eV screening cutoff) to 2.6 min (5 k-points, 1,339 bands, 100 eV screening cutoff) on 4 vCPUs (AMD EPYC), summing to 6.5 min.", "G₀W₀@r²SCAN quasiparticle energies with their ground state, 2 runs (18 atoms): 2.5 min (3 k-points, 2,707 bands, 165 eV screening cutoff) and 2.5 min (10 k-points, 1,339 bands, 100 eV screening cutoff) on 16 vCPUs.", "G₀W₀@r²SCAN quasiparticle energies with their ground state (18 atoms, 3 k-points, 5,225 bands, 260 eV screening cutoff): 4.3 min on 60 vCPUs (AMD EPYC).", "r²SCAN+rVV10 single point with band energies (18 atoms, 20 k-points, bands at 3 k-points): 22 s on 4 vCPUs (AMD EPYC).", "r²SCAN single point, 2 runs (18 atoms): 20 s (20 k-points) and 53 s (80 k-points) on 4 vCPUs (AMD EPYC).", "r²SCAN single point with band energies (18 atoms, 20 k-points, bands at 48 k-points): 21 s on 16 vCPUs (AMD EPYC).", "r²SCAN single point with band energies (18 atoms, 20 k-points, bands at 4 k-points): 43 s on 4 vCPUs (AMD EPYC).", "r²SCAN+SOC single point with band energies (18 atoms, 20 k-points, with a search for the band edges over many further k-points): 62 s on 16 vCPUs (AMD EPYC).", "Together these used 6.6 vCPU-hours."]}}